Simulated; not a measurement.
{"step": "SiH3F* → SiH2F* + H*", "face": "Mo₅Si₃(110)", "about": "Part of a network of reactions for the thermal atomic layer deposition of Mo5Si3 on itself. The slab was cut from the crystal at rev-vdW-DF2's lattice (a = 9.661, c = 4.905 Å), and is 6.8 Å thick, with its lowest 39% of atoms held and Si outermost. In rev-vdW-DF2 it had the lowest surface energy of 18 endings of 3 low-index faces that aren't polar, each in its smallest cell, at chemical potentials midway between those of the film's equilibria with its two neighbouring solids. In rev-vdW-DF2's tests of this slab with Cl, CO and an adatom, a finer k-mesh than the energies' moved an energy of adsorption by up to 0.01 eV (0.7%), a wider cell (where the site was the same) by 0.010 eV (0.5%), and more held layers by 0.11 eV (5.8%), where the percentages are of those energies' mean size.", "method": "Plane-wave PAW DFT in our DFT code. rev-vdW-DF2 made the structures and vibrations, from starts that learned potentials proposed, and r²SCAN+rVV10, optB88-vdW and RPBE are single points on those structures. optB88-vdW is close kin to rev-vdW-DF2, so their agreement shows little, and RPBE has no dispersion, so it binds large fragments too weakly. A star marks what is adsorbed. Each fragment is alone in its cell on a clean face, where a film that grows is crowded and rough. Energies are electronic, with no zero-point energy unless they say so. The slab is Mo30Si24, with its lowest 21 atoms held, in a cell of 1.01 nm² by 22.5 Å, with a dipole correction. Its k-mesh is 2×2 shifted for structures and 3×3 for energies, which are extrapolated from a Gaussian smearing of 0.2 eV. Each energy had a search for lower electronic states. rev-vdW-DF2's also tested for a magnet, and the other methods have spin only where it found one. Wavenumbers are with the slab held still, so by the reduced mass the stretch of a bond to one of its atoms is too low, by up to about half where that atom is much the lighter. Reactants and products are each at their lowest found, and apart, from runs that aren't among those timed here. For a metal complex that any cycle doses, a whole silane, H2, O2, O3 and N2O, that is only among the forms in which it lands from the gas. Free molecules and solids were relaxed in rev-vdW-DF2 too, in cells and meshes of their own, and each method has one cutoff for them and the slab. Atoms count as bonded within 1.22 times the sum of their covalent radii plus 0.1 Å, and hollows of different stacking aren't told apart.", "search": "The learned potential PET-MAD began 18 scans and 40 guesses with the bonds half made, and refined the lowest, which it also tried at 24 other places. Another learned potential climbed from 32 copies of the lowest tops. DFT tried 3 of the lowest paths, and a lower one may exist. Moves between sites and conformers are taken to be faster than the step. One calculator jumped between all these structures, which is the likely cause of any warning on its trajectory's energy.", "known_errors": ["Against 15 barriers of small molecules on Ru, Rh, Ir and NiAl, derived from measurements (three are those of functionals that match molecular beams, one of them RPBE), the mean absolute error was 0.41 eV (46% of the mean size) in rev-vdW-DF2, 0.50 (55%) in r²SCAN+rVV10, 0.35 (39%) in optB88-vdW and 0.16 (18%) in RPBE. On average rev-vdW-DF2 put the 7 from the gas 0.56 eV (77%) too low, the 5 splittings on the surface 0.29 eV (31%) too low and the 3 recombinations 0.28 eV (22%) too high. In rev-vdW-DF2, 29 differences between them of over 0.2 eV (0.87 on average) were 58% off, and 86% had the right sign. So rev-vdW-DF2 missed our pass mark (0.2 eV and 25%, with differences under 50% off and 85% right in sign). RPBE met it. Trends between faces are barely tested. No measured case had a halogen, a precursor or a large ligand, or was on Mo or a silicide.", "A random 162 steps were searched again on PET-MAD alone, about three times as hard and from another seed. In rev-vdW-DF2 its top was over 0.1 eV lower (about 14% of a typical barrier) in 24, and that much higher in 11. Only 10 of the lower ones were converged saddles that lead to the products, and those were at most 0.5 eV lower.", "As a test of the program alone, VASP made r²SCAN+rVV10 single points on the same structures for 1099 steps of smaller fragments without spin. Its barriers differed from our DFT code's by a mean 0.004 eV (0.6% of their mean size), and by at most 0.03."], "outcome": "The top is a saddle that was converged on DFT's forces, with a negative curvature along its mode. DFT relaxations from its two sides gave the structures before and after it. Those could stop at 0.05 eV/Å, so either may be a shelf and no true minimum.", "top_above_the_reactants_eV": {"rev-vdW-DF2": 0.03, "r²SCAN+rVV10": 0.03, "optB88-vdW": 0.03, "RPBE": 0.02, "range": "0.01 eV, of values near zero (0.00 eV without RPBE)"}, "top_above_the_free_molecule_eV": {"rev-vdW-DF2": -1.22, "r²SCAN+rVV10": -1.38, "optB88-vdW": -1.1, "RPBE": -0.61, "range": "0.77 eV, 71% of their mean size (0.28 eV without RPBE)", "signs": "agree"}, "reaction_energy_eV": {"rev-vdW-DF2": -0.7, "r²SCAN+rVV10": -0.7, "optB88-vdW": -0.74, "RPBE": -0.69, "range": "0.05 eV, 7% of their mean size (0.04 eV without RPBE)", "signs": "agree"}, "rates": {"about": "By transition-state theory, at kT/h over the highest in free energy of the top and the two sides, with no tunnelling, diffusion or count of equivalent paths. Where two fragments meet, a constant is per site, and is to be multiplied by both coverages. The adsorbate's atoms vibrate harmonically on a rigid slab, with imaginary modes and those under 50 cm⁻¹ raised to that, which understates the entropy of what is loosely bound.", "°C": [200, 300, 400], "forward": {"rev-vdW-DF2_zero_point_change_to_the_top_eV": -0.04, "rev-vdW-DF2_prefactor_over_the_top_at_300_°C_per_s": "5.1e+12", "log10_rate_constant_per_s": {"rev-vdW-DF2": [12.8, 12.8, 12.8], "r²SCAN+rVV10": [12.7, 12.8, 12.8], "optB88-vdW": [12.8, 12.8, 12.8], "RPBE": [12.8, 12.9, 12.9], "range": [0.1, 0.1, 0.1], "range_without_RPBE": [0.1, 0.0, 0.0]}}, "backward": {"rev-vdW-DF2_zero_point_change_to_the_top_eV": -0.03, "rev-vdW-DF2_prefactor_over_the_top_at_300_°C_per_s": "6.3e+12", "log10_rate_constant_per_s": {"rev-vdW-DF2": [5.4, 6.7, 7.7], "r²SCAN+rVV10": [5.3, 6.7, 7.6], "optB88-vdW": [5.0, 6.4, 7.4], "RPBE": [5.5, 6.8, 7.7], "range": [0.5, 0.4, 0.3], "range_without_RPBE": [0.4, 0.3, 0.3]}}, "from_the_gas": {"about": "Of an ideal gas that is trapped at every collision, and then either leaves or takes this step, on 15 sites a nm².", "collisions_per_site_and_s_at_10_Pa": [11000.0, 10000.0, 9600.0], "log10_chance_per_collision": {"rev-vdW-DF2": [0.0, 0.0, 0.0], "r²SCAN+rVV10": [0.0, 0.0, 0.0], "optB88-vdW": [0.0, 0.0, 0.0], "RPBE": [0.0, 0.0, 0.0], "range": [0.0, 0.0, 0.0], "range_without_RPBE": [0.0, 0.0, 0.0]}}}, "in_rev-vdW-DF2": {"apart": {"SiH3F*": "Si to 2 Mo; H to 1 Mo (×2)", "SiH2F*": "Si to 2 Mo; H to 1 Mo", "H*": "H to 2 Mo"}, "along_the_path": {"before": {"eV_against_the_top_on_the_structures_mesh": -0.02, "parting_Si2–H4_Å": 1.67, "bonded": "Si to 2 Mo; H to 1 Mo (×2)"}, "top": {"eV_against_the_top_on_the_structures_mesh": 0.0, "parting_Si2–H4_Å": 1.9, "bonded": "Si to 2 Mo; H to 1 Mo (×2)"}, "after": {"eV_against_the_top_on_the_structures_mesh": -0.01, "parting_Si2–H4_Å": 2.15, "bonded": "Si to 2 Mo; H to 1 Mo; H to 1 Mo and 1 Si"}}, "at_the_top": {"bonds_to_the_slab_Å": {"Si2–Mo(s)": [2.47, 2.63], "H3–Mo(s)": [1.8], "H4–Mo(s)": [1.78]}, "own_bonds_Å": {"F1–Si2": 1.62, "Si2–H3": 1.64, "Si2–H4": 1.9, "Si2–H5": 1.49}, "bader_charge_e": -0.43, "bader_charges_e": {"F1": -0.86, "Si2": 1.96, "H3": -0.55, "H4": -0.34, "H5": -0.64}, "work_function_eV": {"clean": 4.92, "with_it": 4.98}, "d_band_centre_of_the_bonded_atoms_when_clean_eV": -0.32, "largest_move_of_a_slab_atom_Å": 0.22, "wavenumbers_cm-1": "150i 62 105 185 282 393 401 601 712 805 826 1362 1599 1616 2137", "structure_Å": "F1 0.00 0.00 2.24; Si2 0.87 -1.01 1.32; H3 -0.29 -2.13 1.00; H4 2.56 -0.35 0.76; H5 1.62 -1.83 2.32; Mo(s) 1.76 -0.12 -0.80; Mo(s) -0.20 -2.15 -0.80"}}, "doubts": ["Some of these results are doubtful; see the notes after them."], "notes_on_the_results": {"doubts": ["On PET-MAD the molecule broke as it landed in 19 of 40 tries, so it probably also has a faster way to split than this one."]}, "run_times": ["a search for a fragment's poses with the learned potential PET-MAD (59 atoms): 238 s on 16 vCPUs (Intel Xeon).", "a search for a step's saddles with the learned potential PET-MAD (59 atoms): 863 s on 16 vCPUs (AMD EPYC).", "rev-vdW-DF2 search for a saddle and its ends in our DFT code, with the learned potential PET-MAD choosing the steps, 2 runs (59 atoms): 538 to 825 s each on 16 vCPUs (AMD EPYC).", "rev-vdW-DF2 relaxation of a slab in our DFT code (54 atoms): 20 s on 16 vCPUs (AMD EPYC).", "rev-vdW-DF2 single point on a slab in our DFT code, with a search for lower electronic states, 3 runs (54 to 59 atoms): 14 to 226 s each on 16 vCPUs (AMD EPYC, Intel Xeon).", "r²SCAN+rVV10 single point on a slab in our DFT code, with a search for lower electronic states, 2 runs (54 to 59 atoms): 76 to 105 s each on 16 vCPUs (AMD EPYC, Intel Xeon).", "optB88-vdW single point on a slab in our DFT code, with a search for lower electronic states, 2 runs (54 to 59 atoms): 19 to 100 s each on 16 vCPUs (AMD EPYC, Intel Xeon).", "RPBE single point on a slab in our DFT code, with a search for lower electronic states, 2 runs (54 to 59 atoms): 16 to 21 s each on 16 vCPUs (AMD EPYC).", "searches for saddles and their ends with a learned potential, and not DFT (59 atoms): 16 s on one shared H100.", "rev-vdW-DF2 force constants of an adsorbate by finite differences in our DFT code (59 atoms): 258 s on 16 vCPUs (AMD EPYC)."]}